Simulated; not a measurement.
{"material": "amorphous SiO₂/largely crystalline HfO₂ with an oxide layer of 50% B and 50% Dy", "family": "dipole layers between amorphous silica and largely crystalline hafnia", "design": {"dopant": "B", "codopant": "Dy", "share": 50}, "added_cations_1e14_per_cm2": {"B": 3.63, "Dy": 3.63}, "method": "Learned potentials made this structure. NEP89 quenched the two films, and PET-MAD relaxed them, and then, with every mass set to 25 u, melted the middle of the stack at 5000 K, held it at 3200 K for 4.5 ps, cooled it to 1400 K in 9 ps and then to 100 K, and relaxed it. r²SCAN in our DFT code at 500 eV (PAW, Γ point, dipole correction) then relaxed it for up to 12 steps, towards 0.12 eV/Å. Atoms tagged 0 stayed where the potentials put them, and those tagged 2 moved as one body. The undoped stacks' and crystalline oxides' values were calculated beforehand in our DFT code, with the same PAW files. A threshold shift is the vacuum step of a blank, which is the same stack with a layer of HfO₂, less this stack's. The learned potential is poor for open 4f shells, so it melted Y in place of Dy, and only the DFT relaxation tells the two apart. There Dy is trivalent, with its 4f electrons held in the core, so their levels are left out of the gap.", "check_against_measurements": "This method missed its check: for six elements, differences between mean shifts were 0.32 V off, where 0.25 was allowed and predicting no change gives 0.44. That supports a large change's direction, and not its size. The other quantities are unchecked. No measured shift was compared for B. Measured with Dy alone, in other stacks: about −0.25 V from a 1 nm cap, of which an unknown share reached the interface (Van Elshocht et al., Journal of Vacuum Science and Technology B 27, 209, 2009).", "limits": "There is no silicon channel, gate metal or fixed charge, and the layer was put at the interface by hand. The potentials have no explicit long-range electrostatics. PET-MAD's energies favour large dipoles more than r²SCAN's do, so it probably exaggerates differences between layers. The slab's free faces can set its gap. The melt's height is fixed by an assumed volume for each oxide, which the added thickness mostly repeats.", "note": "This is one small glass. Its step scatters from glass to glass by 0.6 to 1.2 V, depending on the layer, so only the mean of many is a prediction. A state's shares are as our DFT code divides it among the atoms, and another division would give other shares.", "caution": "Some of these results are doubtful; see the notes after them.", "zero_of_the_shifts": "The blank only adds HfO₂ to HfO₂, which should shift nothing, yet its vacuum step lies 0.26 ± 0.05 V from that of the stack with no layer, for an unknown cause. So the zero of these shifts is unsure by about that much, and those from the blank were mostly more negative than the measured ones.", "threshold_shift_of_all_cells_V": {"mean": -0.361, "standard_error": 0.077, "cells": 128, "mean_from_the_stack_with_no_layer": -0.097}, "r2SCAN": {"vacuum_step_hafnia_less_silica_eV": -0.32, "slab_gap_eV": 4.109, "highest_filled_state_shares": {"Si": 0.0, "O": 0.95, "Hf": 0.05, "Dy": 0.0, "B": 0.0}, "lowest_empty_state_shares": {"Si": 0.02, "O": 0.44, "Hf": 0.51, "Dy": 0.02, "B": 0.01}, "threshold_shift_V": -1.053, "largest_force_left_eV_per_angstrom": 0.106, "dopants": {"B": {"effective_coordination_number": 2.97, "oxygen_bond_angstrom": 1.372, "share_of_its_oxygens_on_Si": 0.33, "share_of_its_oxygens_on_Hf": 0.58}, "Dy": {"effective_coordination_number": 5.6, "oxygen_bond_angstrom": 2.271, "share_of_its_oxygens_on_Si": 0.47, "share_of_its_oxygens_on_Hf": 0.63}}, "Si_O_Si_bridges": 41, "oxygens_on_one_Si": 14, "O_O_bonds": 0}, "structure_from_the_learned_potentials": {"cell_angstrom": [10.5, 10.5, 29.0], "elements": "Si Si Si O Si O Si O O O O Si Si Si Si O O Si O Si Si O O Si O Si O O Si O O Si O Si O Si Si O Si Si Si O O O O O O O O Si O O O O Si O O O O O O O O O O O O O O O O O O Hf Hf O O O O O O O O O Hf O O O O O O O O Hf O O O Hf O Hf O O Hf O Hf Hf Hf O O O Hf O O Hf Hf O O Hf O O Hf Hf O O O Hf Hf O O Hf Hf O Hf O O O O Hf Hf O O Hf O O O Dy O O O O B Dy B O Dy Dy O B O O B O O O", "tags": "10111100011101110101110110100110100001000111000001010100100100000101011121111211211122212221211122121122112222222211222211212111121121211212122111111111111111111111", "positions_angstrom": [[3.318, 7.361, 11.325], [4.583, 10.281, 6.3], [5.758, 5.934, 11.186], [9.813, 10.5, 12.229], [1.802, 8.82, 13.502], [8.162, 3.9, 10.289], [7.96, 3.932, 8.686], [3.571, 0.845, 5.542], [2.392, 4.998, 7.804], [3.543, 4.218, 14.106], [5.989, 6.834, 9.872], [8.481, 5.149, 11.24], [2.43, 1.911, 6.059], [2.514, 3.741, 12.962], [4.632, 3.028, 10.688], [3.196, 0.796, 10.22], [4.439, 0.126, 7.903], [9.581, 7.386, 13.948], [9.932, 1.533, 7.558], [6.327, 1.937, 12.954], [9.162, 9.901, 10.902], [4.743, 6.858, 12.054], [4.771, 2.489, 9.08], [3.317, 10.207, 11.472], [5.23, 4.522, 10.713], [3.667, 1.329, 8.704], [3.031, 6.389, 10.049], [2.744, 3.464, 5.631], [8.448, 7.494, 6.857], [8.88, 6.394, 10.332], [4.516, 10.228, 12.578], [3.612, 7.319, 6.587], [0.334, 8.452, 14.258], [7.721, 10.218, 6.118], [0.664, 5.128, 5.938], [2.115, 6.365, 8.635], [6.062, 6.389, 8.325], [5.617, 2.061, 11.507], [2.249, 4.91, 6.179], [8.604, 1.15, 8.412], [9.87, 1.815, 5.954], [3.23, 3.23, 11.566], [10.235, 8.762, 10.343], [7.148, 5.702, 12.073], [9.361, 3.34, 5.617], [0.924, 1.578, 5.49], [7.606, 2.42, 8.227], [9.434, 7.773, 8.134], [8.337, 8.736, 5.816], [9.926, 7.384, 9.587], [4.711, 6.505, 7.465], [1.527, 2.57, 13.6], [7.852, 10.403, 7.731], [7.757, 9.148, 11.093], [9.651, 4.77, 6.36], [9.295, 4.494, 7.933], [0.684, 6.416, 9.34], [6.132, 10.405, 5.773], [3.072, 6.178, 5.531], [5.201, 1.962, 14.14], [4.128, 8.732, 6.001], [7.008, 7.414, 7.55], [8.808, 6.131, 6.026], [6.715, 4.896, 8.315], [2.352, 7.602, 7.596], [1.974, 10.071, 12.438], [8.712, 0.802, 5.375], [3.499, 8.81, 10.647], [2.51, 1.845, 7.686], [9.023, 0.708, 9.892], [2.529, 9.218, 14.9], [9.587, 4.555, 12.314], [8.696, 1.721, 23.552], [9.666, 7.087, 18.642], [8.455, 1.84, 16.794], [4.772, 8.915, 19.999], [8.709, 0.253, 15.453], [8.665, 3.472, 21.597], [2.934, 1.893, 15.468], [8.912, 3.062, 15.264], [1.011, 8.707, 23.625], [1.835, 3.587, 18.36], [7.246, 0.636, 13.105], [9.639, 3.148, 17.828], [4.82, 5.209, 22.082], [8.699, 8.713, 23.561], [8.663, 10.46, 21.605], [6.907, 4.575, 19.19], [5.94, 3.463, 21.785], [3.45, 1.714, 23.564], [8.668, 6.971, 21.596], [9.915, 1.705, 20.013], [0.695, 6.966, 21.796], [3.446, 3.345, 19.416], [2.257, 1.584, 19.873], [4.737, 1.635, 19.902], [3.451, 8.704, 23.552], [7.409, 6.962, 23.178], [0.89, 7.471, 17.642], [10.076, 5.217, 22.083], [5.93, 9.221, 15.06], [8.19, 6.005, 17.898], [7.404, 3.467, 23.178], [3.416, 6.943, 21.604], [4.29, 7.026, 19.422], [3.236, 10.301, 19.359], [10.076, 8.712, 22.094], [3.41, 10.466, 21.607], [3.411, 3.454, 21.598], [3.449, 5.2, 23.558], [10.076, 1.715, 22.09], [1.009, 1.715, 23.62], [1.006, 5.215, 23.616], [7.407, 10.464, 23.186], [8.653, 0.069, 19.424], [10.299, 6.734, 12.6], [0.688, 3.465, 21.799], [2.16, 10.461, 23.195], [6.26, 8.71, 23.609], [0.689, 10.462, 21.812], [5.723, 1.388, 18.156], [4.688, 3.335, 15.543], [6.255, 5.214, 23.607], [2.432, 8.358, 19.237], [8.696, 5.221, 23.548], [7.908, 4.53, 14.471], [0.838, 1.874, 18.495], [7.232, 10.197, 17.87], [9.168, 8.296, 16.944], [2.159, 6.957, 23.188], [7.648, 9.212, 16.067], [1.769, 0.126, 17.882], [4.819, 1.714, 22.087], [7.589, 1.894, 18.956], [6.257, 1.72, 23.611], [9.545, 8.758, 19.765], [4.398, 0.015, 17.617], [4.827, 8.708, 22.085], [8.679, 3.748, 19.485], [5.935, 10.464, 21.801], [0.683, 1.071, 15.167], [2.16, 3.461, 23.186], [5.941, 6.959, 21.787], [9.9, 5.34, 19.865], [8.234, 8.28, 14.067], [6.499, 9.118, 12.764], [4.316, 5.102, 19.992], [9.213, 6.039, 14.77], [9.769, 0.508, 17.794], [4.501, 3.041, 17.63], [1.744, 1.842, 14.794], [0.521, 9.602, 16.399], [0.185, 5.417, 12.541], [7.429, 3.139, 13.083], [9.402, 1.435, 13.61], [4.22, 0.004, 15.185], [2.367, 7.544, 12.644], [6.975, 5.78, 18.521], [1.439, 4.939, 12.592], [6.192, 4.629, 15.344], [2.134, 7.484, 18.2], [3.132, 6.657, 17.835], [6.474, 2.005, 16.386], [6.021, 6.732, 18.492]]}, "structure_after_r2SCAN": {"cell_angstrom": [10.5, 10.5, 29.0], "elements": "Si Si Si O Si O Si O O O O Si Si Si Si O O Si O Si Si O O Si O Si O O Si O O Si O Si O Si Si O Si Si Si O O O O O O O O Si O O O O Si O O O O O O O O O O O O O O O O O O Hf Hf O O O O O O O O O Hf O O O O O O O O Hf O O O Hf O Hf O O Hf O Hf Hf Hf O O O Hf O O Hf Hf O O Hf O O Hf Hf O O O Hf Hf O O Hf Hf O Hf O O O O Hf Hf O O Hf O O O Dy O O O O B Dy B O Dy Dy O B O O B O O O", "tags": "10111100011101110101110110100110100001000111000001010100100100000101011121111211211122212221211122121122112222222211222211212111121121211212122111111111111111111111", "positions_angstrom": [[3.373, 7.419, 11.293], [4.583, 10.281, 6.3], [5.787, 5.987, 11.18], [9.909, 10.456, 12.18], [1.885, 8.933, 13.43], [8.202, 3.926, 10.279], [7.96, 3.932, 8.686], [3.571, 0.845, 5.542], [2.392, 4.998, 7.804], [3.615, 4.443, 13.764], [6.005, 6.874, 9.857], [8.496, 5.21, 11.181], [2.43, 1.911, 6.059], [2.528, 3.934, 12.703], [4.658, 3.101, 10.617], [3.184, 0.812, 10.184], [4.439, 0.126, 7.903], [9.656, 7.579, 13.829], [9.932, 1.533, 7.558], [6.437, 2.036, 12.83], [9.225, 9.897, 10.862], [4.773, 6.893, 12.042], [4.771, 2.489, 9.08], [3.384, 10.258, 11.427], [5.302, 4.572, 10.681], [3.667, 1.329, 8.704], [3.05, 6.444, 10.027], [2.744, 3.464, 5.631], [8.448, 7.494, 6.857], [8.867, 6.448, 10.273], [4.562, 10.34, 12.54], [3.612, 7.319, 6.587], [0.428, 8.587, 14.176], [7.721, 10.218, 6.118], [0.664, 5.128, 5.938], [2.115, 6.365, 8.635], [6.062, 6.389, 8.325], [5.622, 2.134, 11.446], [2.249, 4.91, 6.179], [8.604, 1.15, 8.412], [9.87, 1.815, 5.954], [3.201, 3.34, 11.331], [10.316, 8.799, 10.262], [7.19, 5.766, 12.048], [9.361, 3.34, 5.617], [0.924, 1.578, 5.49], [7.606, 2.42, 8.227], [9.434, 7.773, 8.134], [8.337, 8.736, 5.816], [9.959, 7.407, 9.568], [4.711, 6.505, 7.465], [1.553, 2.777, 13.345], [7.852, 10.403, 7.731], [7.829, 9.133, 11.034], [9.651, 4.77, 6.36], [9.295, 4.494, 7.933], [0.685, 6.394, 9.336], [6.132, 10.405, 5.773], [3.072, 6.178, 5.531], [5.356, 2.111, 14.052], [4.128, 8.732, 6.001], [7.008, 7.414, 7.55], [8.808, 6.131, 6.026], [6.715, 4.896, 8.315], [2.352, 7.602, 7.596], [2.021, 10.144, 12.334], [8.712, 0.802, 5.375], [3.627, 8.857, 10.62], [2.51, 1.845, 7.686], [9.04, 0.733, 9.89], [2.628, 9.386, 14.796], [9.62, 4.732, 12.279], [9.093, 2.173, 23.152], [10.016, 7.471, 18.464], [8.816, 2.184, 16.47], [5.156, 9.341, 19.592], [8.864, 0.484, 15.214], [9.063, 3.924, 21.198], [3.008, 2.181, 15.2], [9.235, 3.327, 14.902], [1.409, 9.159, 23.226], [2.167, 4.014, 17.976], [7.338, 0.722, 12.91], [10.0, 3.535, 17.445], [5.218, 5.662, 21.682], [9.097, 9.166, 23.162], [9.06, 10.913, 21.206], [7.085, 4.828, 18.78], [6.338, 3.915, 21.386], [3.848, 2.166, 23.164], [9.066, 7.424, 21.196], [10.319, 2.12, 19.623], [1.093, 7.418, 21.396], [3.767, 3.794, 19.045], [2.624, 2.012, 19.461], [5.102, 2.115, 19.542], [3.849, 9.157, 23.152], [7.807, 7.415, 22.778], [1.192, 7.817, 17.391], [10.473, 5.67, 21.683], [6.058, 9.489, 14.96], [8.62, 6.149, 17.797], [7.802, 3.919, 22.778], [3.814, 7.395, 21.204], [4.674, 7.465, 18.985], [3.586, 10.717, 19.0], [10.473, 9.165, 21.695], [3.808, 10.918, 21.207], [3.809, 3.906, 21.198], [3.847, 5.653, 23.158], [10.474, 2.167, 21.69], [1.407, 2.168, 23.22], [1.404, 5.668, 23.216], [7.805, 10.917, 22.786], [9.014, 0.503, 19.114], [10.354, 6.932, 12.46], [1.086, 3.917, 21.4], [2.558, 10.913, 22.796], [6.658, 9.163, 23.21], [1.087, 10.915, 21.412], [6.106, 1.859, 17.837], [4.801, 3.662, 15.221], [6.652, 5.666, 23.207], [2.811, 8.759, 18.868], [9.094, 5.674, 23.149], [8.056, 4.712, 14.207], [1.207, 2.272, 18.09], [7.514, 10.604, 17.649], [9.333, 8.562, 16.798], [2.557, 7.409, 22.789], [7.796, 9.49, 15.926], [2.112, 0.466, 17.52], [5.217, 2.167, 21.688], [7.988, 2.313, 18.619], [6.655, 2.172, 23.211], [10.001, 9.226, 19.45], [4.758, 0.472, 17.298], [5.225, 9.161, 21.685], [9.015, 4.24, 19.038], [6.333, 10.916, 21.402], [0.792, 1.269, 14.912], [2.557, 3.913, 22.787], [6.339, 7.412, 21.387], [10.372, 5.715, 19.541], [8.319, 8.474, 13.953], [6.544, 9.218, 12.71], [4.64, 5.571, 19.571], [9.305, 6.232, 14.638], [10.109, 0.872, 17.467], [4.755, 3.404, 17.25], [1.823, 2.073, 14.536], [0.699, 9.869, 16.2], [0.23, 5.62, 12.394], [7.564, 3.207, 12.904], [9.498, 1.587, 13.354], [4.292, 0.235, 15.089], [2.436, 7.636, 12.607], [7.277, 6.049, 18.184], [1.475, 5.136, 12.31], [6.276, 4.939, 14.932], [2.484, 7.892, 17.832], [3.51, 7.145, 17.371], [6.885, 2.51, 16.113], [6.435, 7.098, 18.046]]}, "notes_on_the_results": {"known_limit": "Where our DFT code holds a lanthanide's 4f shell in the core, it uses pslibrary's PAW files with an added f projector. That projector was set by agreement with VASP, so a repeat in VASP isn't wholly independent. "}, "run_times": ["melt and quench of 2 cells with the learned potential PET-MAD, 64 runs (164 atoms): 2,063 to 5,415 s each on 4 vCPUs (AMD EPYC, Intel Xeon).", "r²SCAN relaxation in our DFT code, 128 runs (164 atoms): 121 to 945 s each on 16 vCPUs (AMD EPYC, Intel Xeon).", "HSE06 single point in our DFT code, 4 runs (164 atoms): 488 to 1,310 s each on 16 vCPUs (AMD EPYC, Intel Xeon)."]}